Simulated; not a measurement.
{"formula": "Y2ZnSe4", "space_group": "Fd-3m", "property": "quasiparticle band gap", "method": {"name": "G₀W₀ from r²SCAN, without phonons or spin–orbit coupling, but for the values that name the coupling", "program": "dft", "known_error": "In our tests on 44 semiconductors without heavy atoms, none an oxide, G₀W₀ from r²SCAN missed the measured band gap by 0.15 eV on average, and was more often too wide."}, "notes": ["For the gap with spin–orbit coupling, each band edge is moved as the coupling moves it in r²SCAN.", "Excitons absorb light below this gap: by some tens of meV in a covalent semiconductor, by up to several tenths of an eV in an oxide, and by 1 to 4 eV where molecular ions or separate groups, such as NO₂⁻ or VO₄³⁻, hold them.", "The DFT code gives the quasiparticle levels, and our own scripts extrapolate them in plane waves and k-points and interpolate them onto a denser mesh of k-points.", "The remaining notes are on the crystal's structure and ground state.", "A real form can lie above another if it is made at high pressure or temperature. DFT can also misrank two forms, as r²SCAN puts rutile above anatase, and hcp Co above bcc."], "caution": "Some of these results are doubtful; see the notes after them.", "values": {"band_gap_eV": 1.6, "gap_type": "direct", "valence_top_at": "Γ", "conduction_bottom_at": "Γ", "least_direct_gap_eV": 1.6, "numerical_error_eV": 0.06, "quasiparticle_weight_at_valence_top": 0.77, "quasiparticle_weight_at_conduction_bottom": 0.79, "gap_between_the_same_states_in_r²SCAN_eV": 0.64, "gap_between_the_same_states_with_bare_exchange_eV": 6.7, "band_gap_with_spin_orbit_eV": 1.46, "least_direct_gap_with_spin_orbit_eV": 1.46}, "structure": {"origin_choice": 2, "cell": {"a": 11.412}, "sites": [["Y", "16c", 0, 0, 0], ["Zn", "8b", 0.375, 0.375, 0.375], ["Se", "32e", 0.2492, 0.2492, 0.2492]], "relaxed_in": "r²SCAN+rVV10", "starting_structure": "a calculated one from the Materials Project"}, "ground_state": {"method": "r²SCAN+rVV10", "program": "dft", "energy_above_hull_meV_per_atom": 47, "band_gap_eV": 0.62, "magnetic_order": "none"}, "notes_on_the_results": {"notes": ["Those differ slightly, which adds to the error of any difference between the runs, and can by itself fail a check.", "G₀W₀ starts from r²SCAN without rVV10, whose gap on this structure is 0.64 eV.", "On 64 k-points, with the screening and the empty bands cut off at 100 eV, G₀W₀'s gap is an unconverged 1.36 eV. Extrapolating the mesh, from 27 and 64 points, changes that by +0.03 eV. Extrapolating the basis, by runs with harder PAW files and cutoffs of up to 260 eV on a coarser mesh, and by a remainder that is fitted to higher cutoffs in small cells, changes it by +0.21 eV. The numerical error is about ±0.06 eV, mostly from the basis.", "The remaining notes are on the crystal's structure and ground state.", "Another structure of this formula, one built by analogy with a form of Y₂ZnS₄, in space group Pnma, lies 24 meV per atom below the crystal."]}, "run_times": {"this_property": ["G₀W₀@r²SCAN quasiparticle energies with their ground state, 2 runs (14 atoms, 942 bands, 100 eV screening cutoff): 12 s (1 k-point) and 32 s (16 k-points) on 4 vCPUs (AMD EPYC).", "G₀W₀@r²SCAN quasiparticle energies with their ground state, 2 runs (14 atoms, 942 bands, 100 eV screening cutoff): 14 s (3×3×3 k-mesh) and 33 s (4×4×4 k-mesh) on 16 vCPUs (AMD EPYC).", "G₀W₀@r²SCAN quasiparticle energies with their ground state (14 atoms, 1 k-point, 1,014 bands, 105 eV screening cutoff): 2.9 min on 4 vCPUs (AMD EPYC).", "G₀W₀@r²SCAN quasiparticle energies with their ground state, 2 runs (14 atoms, 1 k-point): 82 s (1,894 bands, 165 eV screening cutoff) and 5.3 min (3,644 bands, 260 eV screening cutoff) on 16 vCPUs (AMD EPYC).", "r²SCAN+rVV10 single point with band energies, 2 runs (14 atoms, 4×4×4 k-mesh): 10 s (bands at 3 k-points) and 14 s (bands at 4 k-points) on 4 vCPUs (AMD EPYC).", "r²SCAN single point, 2 runs (14 atoms): 7 s (3×3×3 k-mesh) and 12 s (5×5×5 k-mesh) on 4 vCPUs (AMD EPYC).", "r²SCAN single point with band energies, 2 runs (14 atoms, 4×4×4 k-mesh): 11 s (bands at 2 k-points) and 21 s (bands at 32 k-points) on 4 vCPUs (AMD EPYC).", "r²SCAN+SOC single point with band energies (14 atoms, 4×4×4 k-mesh, with a search for the band edges over many further k-points): 10 s on 16 vCPUs (AMD EPYC).", "Together these used 2.4 vCPU-hours."]}}